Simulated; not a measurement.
{"property": "migration barrier of a dopant or an impurity", "host": "SnO2", "host_structure": "rutile", "guest": "In", "defect": "interstitial In", "charge": 3, "unpaired_electrons": 0, "choice_of_charge": "A rough first look in r²SCAN tried the charges +3 and +1, and set aside +1, for which it had no lowest form that held its carriers. This one was taken as the only one left. It needn't be the stable one at a given Fermi level.", "definition": "The highest point of the lowest path that was found on which the guest can travel without end in at least one direction, counted from the defect's lowest form (a form is a relaxed local minimum), at a fixed charge and spin. As for diffusion in equilibrium, the path needn't pass through that form, though a guest that starts there has to get out of it first. The guest may take a host atom's site while that atom stays beside it (within 3.3 Å for the lowest form, unless the path has a lower one, and about 4.7 Å on the way, or 0.3 Å more in the larger cell). It leaves out the energy to form the defect, and any trapping at others.", "method": "Plane-wave PAW DFT in our DFT code, on the host's r²SCAN lattice, with the supercell fixed and all atoms free. Forms were relaxed from many starts and joined by climbing-image elastic bands, in r²SCAN at 420 eV, in 72 sites with one mean-value k-point. The search then went on from its low forms and hops in 270 sites with one mean-value k-point. In all it took 64 relaxations and 43 bands in r²SCAN. r²SCAN's barrier is from single points on the deciding structures, at 520 eV with 2×2×2 k-points. HSE06's adds to each of those the change from r²SCAN to HSE06 in the 72-site cell, where both relaxed the forms and the bands. HSE06 had no search of its own. The barrier has no spin polarisation. Single points at 420 eV, with the searches' k-points, then tested the lowest form and the highest saddle against r²SCAN's triplet and, if that lay under 2.5 eV above, against a start with opposite spins. Warnings about magnetism can come from those. A charged cell has a uniform background, and no correction, which would nearly cancel in a barrier. There is no zero-point, thermal, spin–orbit or added dispersion term.", "known_errors": "Against measured barriers of interstitials, r²SCAN missed 13 in covalent semiconductors, mostly silicon, by 0.11 eV on average (at worst 0.75 too low); 5 of H, Li and He in TiO₂, SnO₂ and In₂O₃ by 0.42 eV on average (at worst 1.15 too low); and 10 loosely measured ones, most in nitrides, by 0.43 eV on average (at worst 1.15 too low). HSE06 did about as well. None was of a halogen or in HfO₂, ZrO₂ or Al₂O₃, and a measured barrier can include trapping or be along a harder direction. The search can miss a lower form or path. A second one, with other random starts and twice the effort, moved 3 of 97 barriers by over 0.1 eV. VASP, on the same structures, came within 0.02 eV of 18 r²SCAN barriers of closed-shell defects in hosts with a gap, on average, and 0.11 at worst.", "migration_barrier_eV": {"r2SCAN": 0.4, "HSE06": 0.43}, "r2SCAN_barrier_is_for_travel": "along [0 0 1]", "directions": {"about": "These are r²SCAN's as relaxed, and those by extent count from form A. Directions and planes are in the conventional cell, and stand for their equivalents, which together may span more dimensions than one path does. All but the lowest had a lighter search, and so are upper bounds.", "r2SCAN_barriers_by_extent_of_travel_eV": {"along [0 0 1]": 0.4, "in all three dimensions": 1.56}}, "path": {"about": "Structures and energies here are r²SCAN's as relaxed, before the final single points, and energies count from form A. A letter stands for all of a form's copies by symmetry, and a hop may be taken either way. Up to five of the lowest forms are listed, with those on the path. Other atoms than those named may lie well off their sites.", "forms": {"A": {"r2SCAN_energy_eV": 0.0, "is": "In between the sites. Nearest to the guest are 6 O at 2.02 to 2.19 Å."}, "B": {"r2SCAN_energy_eV": 0.02, "is": "In between the sites, with a displaced Sn atom 3.1 Å from it. Nearest to the guest are 3 O at 1.97 to 1.99 Å and 1 O at 2.30 Å."}, "C": {"r2SCAN_energy_eV": 0.57, "is": "In on a site of Sn, with a displaced Sn atom 3.1 Å from it. Nearest to the guest are 6 O at 2.04 to 2.38 Å."}}, "hops": [{"hop": 1, "between": ["A", "A"], "largest_moves": "In by 1.6 Å", "r2SCAN_energies_along_it_eV": [0.0, 0.18, 0.4, 0.18, 0.0], "is_the_highest": true}], "a_sequence_of_hops_that_repeats": [1], "at_the_highest_saddle": "Nearest to the guest are 4 O at 2.03 Å."}, "r2SCAN_as_relaxed_by_sites_in_the_supercell_eV": {"72": 0.41, "270": 0.4, "72, for the larger cell's form and saddle": 0.4}, "structures": {"about": "The cells are the host's r²SCAN ones. The atoms are those within 4.5 Å of the guest, in Å from it, as r²SCAN relaxed them. The saddle needn't lie beside the lowest form.", "space_group": "P4_2/mnm (136)", "conventional_cell_ang": [[4.76, 0.0, 0.0], [0.0, 4.76, 0.0], [0.0, 0.0, 3.2]], "supercell_ang": [[14.28, 0.0, 0.0], [0.0, 14.28, 0.0], [0.0, 0.0, 16.002]], "lowest_form": ["In 0.00 0.00 0.00", "O -1.11 -1.68 0.00", "O 1.11 1.68 0.00", "O 1.40 -0.85 -1.44", "O -1.40 0.85 -1.44", "O 1.40 -0.85 1.45", "O -1.40 0.85 1.45", "Sn 2.80 0.06 0.00", "Sn -2.80 -0.06 0.00", "Sn 0.00 -2.58 -1.64", "Sn 0.00 2.58 -1.64", "Sn 0.00 -2.58 1.65", "Sn 0.00 2.58 1.65", "O 0.94 -3.33 0.00", "O -0.94 3.33 0.00", "O -0.89 -1.47 -3.14", "O 0.89 1.47 -3.14", "O 0.89 1.47 3.14", "O -0.89 -1.47 3.14", "O 3.36 0.95 -1.67", "O -3.36 -0.95 -1.67", "O 3.36 0.95 1.67", "O -3.36 -0.95 1.67", "Sn 2.35 0.00 -3.20", "Sn -2.35 0.00 -3.20", "Sn 2.35 0.00 3.21", "Sn -2.35 0.00 3.21", "O 3.93 -1.53 0.00", "O -3.93 1.53 0.00", "O -1.47 -3.93 -1.60", "O 1.47 3.93 -1.60", "O -1.47 -3.93 1.61", "O 1.47 3.93 1.61"], "highest_saddle": ["In 0.00 0.00 0.00", "O 1.03 1.58 0.75", "O -1.03 -1.58 0.75", "O -1.58 1.03 -0.75", "O 1.58 -1.03 -0.75", "O 1.42 -0.83 2.24", "O -1.42 0.83 2.24", "O 0.83 1.42 -2.24", "O -0.83 -1.42 -2.24", "Sn -2.75 -0.03 0.85", "Sn 2.75 0.03 0.85", "Sn 0.03 -2.75 -0.86", "Sn -0.03 2.75 -0.86", "Sn 0.01 -2.43 2.42", "Sn -0.01 2.43 2.42", "Sn 2.43 0.01 -2.42", "Sn -2.43 -0.01 -2.42", "O 0.94 -3.35 0.82", "O -0.94 3.35 0.82", "O -3.35 -0.94 -0.82", "O 3.35 0.94 -0.82", "O 3.36 0.97 2.48", "O -3.36 -0.97 2.48", "O 0.97 -3.36 -2.48", "O -0.97 3.36 -2.48", "O 3.95 -1.51 0.81", "O -3.95 1.51 0.81", "O -1.51 -3.95 -0.81", "O 1.51 3.95 -0.81", "O 0.89 1.44 3.97", "O -0.89 -1.44 3.97", "O 1.44 -0.89 -3.97", "O -1.44 0.89 -3.97"]}, "warnings_in_any_run_including_those_set_aside": {"cutoff_below_recommended": "The cutoff of 420 eV is below the recommended 500 eV.", "neb_end_point": "The last end point is at least 0.113 eV higher than another geometry on the same side of the energy maximum, so the barrier from this end point is underestimated.", "lost_moment": "An atom or the cell lost its initial magnetic moment."}, "run_times": ["a first look at one charge, with several r²SCAN relaxations side by side, in our DFT code (73 atoms): 134 s on 16 vCPUs (AMD EPYC).", "a stretch of the search, which is many r²SCAN relaxations and elastic bands, in our DFT code, 2 runs (73 to 271 atoms): 2,315 to 2,833 s each on 16 vCPUs (AMD EPYC).", "r²SCAN single point, in our DFT code, 2 runs (73 atoms): 14 s each on 16 vCPUs (AMD EPYC).", "r²SCAN single point, at the higher cutoff and on the finer mesh, in our DFT code, 3 runs (271 atoms): 305 to 381 s each on 16 vCPUs (AMD EPYC).", "relaxations in r²SCAN and then in HSE06, in our DFT code, 2 runs (73 atoms): 64 to 68 s each on 16 vCPUs (AMD EPYC).", "elastic bands in r²SCAN and then in HSE06, with their ends' relaxations, in our DFT code (73 atoms): 182 s on 16 vCPUs (AMD EPYC).", "HSE06 single point, in our DFT code (73 atoms): 81 s on 16 vCPUs (AMD EPYC).", "r²SCAN single points that test a closed shell against spin-polarised states, in our DFT code, 3 runs (73 to 271 atoms): 40 to 732 s each on 16 vCPUs (AMD EPYC)."]}